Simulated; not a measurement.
{"formula": "YSc5As6", "space_group": "C2/m", "property": "Bader charges", "method": {"name": "r²SCAN, with Bader's analysis of the density", "program": "our DFT code", "known_error": "In our tests on over 100 crystals, our DFT code's and VASP's mean charges of an element differed by 0.01 e in the median, and by about 0.3 e at most, in perchlorates, where our DFT code's match a calculation with all the electrons."}, "notes": ["A Bader charge is not an oxidation state: in a salt it's usually smaller, and in an alloy it also counts how the atoms share the space.", "Our own script averages the atoms' charges, and gives any maximum of the density on a bond between two like atoms of a non-metal or metalloid to those atoms.", "Electrons between the atoms, as in an electride, count as an atom's unless the density has a maximum there."], "structure": {"cell": {"a": 6.785, "b": 11.75, "c": 6.78, "beta": 109.51}, "sites": [["Y", "2a", 0, 0, 0], ["Sc", "2d", 0, 0.5, 0.5], ["Sc", "4g", 0, 0.3328, 0], ["Sc", "4h", 0, 0.1647, 0.5], ["As", "4i", 0.2571, 0, 0.7456], ["As", "8j", 0.2438, 0.3291, 0.7444]], "relaxed_in": "r²SCAN", "starting_structure": "a calculated one from the Alexandria database"}, "values": {"mean_charges_e": {"Y": 1.79, "Sc": 1.68, "As": -1.7}, "mean_basin_volumes_Å3": {"Y": 14.8, "Sc": 11.2, "As": 30.7}}, "ground_state": {"method": "r²SCAN", "program": "our DFT code", "energy_above_hull_meV_per_atom": 15, "magnetic_order": "none"}, "run_times": {"this_property": ["Our DFT code, r²SCAN single point with Bader charges (12 atoms, 360 k-points): 12 s on 16 vCPUs (AMD EPYC)."]}}